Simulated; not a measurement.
{"formula": "CuGa2Te4", "space_group": "P-42m", "property": "plasma frequency and Fermi velocity", "method": {"name": "r²SCAN+rVV10", "program": "The DFT code and BoltzTraP2 26.3.1", "known_error": "In our tests on 28 metals, its plasma frequencies missed the measured ones by 13% in the median and were mostly too high, most of all in the magnets Fe and FeSn, at 1.7 and 2.6 times the measured."}, "notes": ["BoltzTraP2 interpolated the bands from 112 irreducible k-points. The sums over the Fermi surface are at 300 K, without spin–orbit coupling. The plasma frequency is Drude's, unscreened. All electrons are taken to have one mean free path λ, which isn't calculated. Correlations that make electrons heavier are left out."], "structure": {"cell": {"a": 5.719, "c": 6.178}, "sites": [["Cu", "1a", 0, 0, 0], ["Ga", "2f", 0.5, 0, 0.5], ["Te", "4n", 0.2627, 0.2627, 0.2312]], "relaxed_in": "r²SCAN+rVV10", "starting_structure": "a calculated one from the Alexandria database"}, "values": {"plasma_frequency_eV": 2.85, "rms_fermi_velocity_1e5_m_per_s": 4.24, "resistivity_times_mean_free_path_1e-16_ohm_m2": 26.9, "lowest_plasma_frequency_eV": 2.22, "highest_plasma_frequency_eV": 3.11, "resistivity_times_mean_free_path_along_best_axis_1e-16_ohm_m2": 23.5, "resistivity_times_mean_free_path_along_worst_axis_1e-16_ohm_m2": 38.1}, "ground_state": {"method": "r²SCAN+rVV10", "program": "dft", "energy_above_hull_meV_per_atom": 42, "magnetic_order": "none"}, "notes_on_the_results": {"notes": ["The plasma frequency is 3.11 eV in the ab plane and 2.22 along c, with a root mean square of 2.85. On their own k-mesh, these sums have 0.50 states per eV and atom at the Fermi level.", "The resistivity times λ is 23.5 × 10⁻¹⁶ Ω m² in the ab plane and 38.1 along c, with a harmonic mean of 26.9."]}, "run_times": {"this_property": ["r²SCAN+rVV10 single point with band energies (7 atoms, 250 k-points, bands at 48 k-points): 21 s on 4 vCPUs (AMD EPYC).", "r²SCAN+rVV10 single point with band energies, 2 runs (7 atoms, 250 k-points): 9 s (bands at 112 k-points) and 19 s (bands at 320 k-points) on 16 vCPUs (AMD EPYC).", "BoltzTraP2, band interpolation and Boltzmann transport, 2 runs (7 atoms, 3 bands): 2 s (48 irreducible k-points) and 2 s (112 irreducible k-points) on 4 vCPUs (Intel Xeon).", "Together these used 9.1 vCPU-minutes."]}}